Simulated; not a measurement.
{"formula": "NaTlN", "space_group": "C2/m", "property": "optical response and colour of a metal", "method": {"name": "r²SCAN", "program": "dft", "known_error": "In our tests on 21 metals, its reflectance near 633 nm missed the measured one by 4 percentage points in the median, but by 19 to 28 in copper, TiN and AuAl₂, and in an earlier test by 38 in VN."}, "notes": ["The spectrum is that of independent particles, without local fields or spin–orbit coupling. The free electrons' damping isn't calculated, but taken as 0.1 eV. The transitions between bands are smeared by 0.1 eV, and their lifetimes, which would smooth peaks and dips, are left out.", "The lowest plasmon is taken as the first energy at which ε₁ rises through zero with an ε₂ under 2, or under 5 if that zero is sharp. The strongest peak of energy loss can lie far higher.", "The remaining notes are on the crystal's structure and ground state.", "r²SCAN makes azides too stable beside N₂. So an azide can seem stable though the real one would release energy by giving off N₂."], "values": {"unscreened_plasma_energy_of_free_electrons_eV": 4.05, "least_unscreened_plasma_energy_over_polarisations_eV": 2.44, "polarisation_of_plasmon_and_onset": "in the direction in which the crystal conducts best", "lowest_plasmon_eV": 7.61, "interband_onset_eV": null, "reflectance_percent": {"450 nm": 61, "550 nm": 62, "633 nm": 62, "650 nm": 62}, "permittivity_at_633_nm": {"ε1": -8.2, "ε2": 11}, "dip_in_reflectance": {"wavelength_nm": 500, "reflectance_percent": 58}, "interband_ε2": {"0.5 eV": 57, "0.75 eV": 29, "1 eV": 26, "1.25 eV": 25, "1.5 eV": 20, "2 eV": 10, "3 eV": 4.4, "5 eV": 1.5}, "plasmonic_quality_−ε1/ε2_at_633_nm": 0.75, "colour_CIELAB": {"L*": 83, "a*": 2, "b*": 1, "C*": 2}, "sunlight_absorbed_by_an_opaque_piece_percent": 37, "daylight_through_a_10_nm_film_percent": 34, "width_of_hyperbolic_range_eV": 0.43, "absorption_of_a_small_sphere_in_water_um2_per_um3": {"400 to 700 nm": 19, "700 to 1350 nm": 5.5}, "mean_interband_ε2_from_800_to_2500_nm": 28}, "structure": {"cell": {"a": 6.143, "b": 3.46, "c": 11.849, "beta": 90.08}, "sites": [["Na", "4i", 0.1697, 0, 0.3243], ["Tl", "4i", 0.1585, 0, 0.8908], ["N", "4i", 0.4999, 0, 0.5492]], "relaxed_in": "r²SCAN", "starting_structure": "a calculated one from the Alexandria database"}, "ground_state": {"method": "r²SCAN", "program": "dft", "energy_above_hull_meV_per_atom": 45, "magnetic_order": "none"}, "notes_on_the_results": {"notes": ["A reflectance is a flat surface's at normal incidence, and the colour is that of its mirror reflection in daylight. They and ε are means over polarisations. The film is free-standing, and the sunlight is AM1.5G. The sphere is far smaller than the wavelength, and a value for a range is a mean over photon energy. The dip is the lowest clear local minimum from 390 to 750 nm, and its place is only rough.", "The crystal is so anisotropic that the film is calculated from the whole tensor of ε, and not from its mean. The film's value is the daylight that passes through flat grains which are much wider than the wavelength, averaged over all their orientations, for unpolarised light that falls face on. A single crystal 10 nm thick would pass 31 to 38%, depending on its orientation. A film whose grains are far smaller than its thickness would pass 36%, by Bruggeman's effective medium. We haven't tested either model of the grains against a measured film, and grains of a size between them can give a value outside both.", "The free electrons' plasma energy is 4.05 eV (4.7 nearly perpendicular to the ac plane, 4.6 at 5° from a and 2.4 along c). The plasmon is given for light polarised in the direction in which the crystal conducts best. With the transitions between bands, the lowest plasmon lies at 7.61 eV, where that polarisation's ε₁ rises through zero and ε₂, with the free electrons' part, is 0.67.", "Up to 8 eV, the mean ε₂ of the transitions between bands has local peaks of 10 at 3.6 eV and 1.8 at 6.1 eV. For light polarised in the direction in which the crystal conducts best, the ε₂ of the transitions between bands is already over 1 at 0.3 eV, the lowest energy that is looked at, so no onset is given. A clear window, in which it stays under 1 just above the plasmon, is looked for only where the plasmon lies under 5 eV.", "At 633 nm, by axis, ε is −16 + 11i at 14° from b, −16 + 12i at 14° from a and 6.9 + 9.0i along c. Depending on the polarisation, the reflectance runs from 34 to 77%, a contrast of 42 points by the unrounded values.", "Between 0.5 and 5 eV, a small sphere of it in water absorbs with its most prominent peak at 4.76 eV, where its cross-section for each volume is 208 μm² per μm³ and ε is −3.6 + 1.4i for the polarisation that absorbs most. The sphere's plasmon needs ε₁ near −3.5 and a small ε₂.", "From 2.72 eV to 3.15 eV the crystal is hyperbolic: ε₁ is negative for one polarisation and positive for another, and in both larger in size than ε₂. The loss matters least at 2.96 eV, where ε is −7.1 + 2.8i along b and 9.1 + 6.7i along c. Its lower end is set by the positive ε₁, and just beyond it ε is 5.4 + 5.5i along c. Its upper end is set by the positive ε₁, and just beyond it ε is 11 + 11i along c.", "The remaining notes are on the crystal's structure and ground state.", "The crystal's relaxation began in space group P-1 with 6 atoms in the primitive cell, and ended within 0.03 Å of the higher symmetry of space group C2/m."]}, "run_times": {"this_property": ["r²SCAN single point with independent-particle optics (6 atoms, 480 k-points, 65 bands, k·p interpolation between the k-points): 36 s on 16 vCPUs (Intel Xeon)."]}}